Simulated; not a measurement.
{"formula": "Mn2Ir6B", "space_group": "Fm-3m", "property": "electric field gradients and quadrupole couplings", "method": {"name": "r²SCAN", "program": "dft", "known_error": "These runs use the DFT code's usual PAW data, as the ground state did."}, "notes": ["The gradients are for atoms at rest. Vzz is the tensor's principal value of largest size. A coupling is the size of eQVzz/h, for the isotope's tabulated quadrupole moment Q (Stone, IAEA, INDC(NDS)-0833, 2021).", "Spin–orbit coupling is left out, which can move the gradients at and beside Ir. In our tests it moved some heavy elements' by next to nothing, and Bi's in Bi₂Se₃ by over half.", "The remaining notes are on the crystal's structure and ground state.", "r²SCAN can give a metal moments that are too large, or that the real one lacks, and can choose the wrong order."], "caution": "Some of these results are doubtful; see the notes after them.", "structure": {"cell": {"a": 7.885}, "sites": [["Mn", "8c", 0.25, 0.25, 0.25], ["Ir", "24e", 0.2603, 0, 0], ["B", "4a", 0, 0, 0]], "relaxed_in": "r²SCAN", "starting_structure": "a calculated one from the Alexandria database"}, "values": {"sites": {"Mn": {"Vzz_1e21_V_per_m2": -0.56, "asymmetry": 0.0, "isotope": "55Mn", "quadrupole_coupling_size_MHz": 4.44, "highest_NQR_line_MHz": 1.33}, "Ir": {"Vzz_1e21_V_per_m2": -13.3, "asymmetry": 0.0, "Vzz_axis": "along ⟨100⟩ (towards a neighbouring B)", "isotope": "191Ir", "quadrupole_coupling_size_MHz": 262, "highest_NQR_line_MHz": 131}, "B": {"Vzz_1e21_V_per_m2": 0.02}}}, "ground_state": {"method": "r²SCAN", "program": "dft", "energy_above_hull_meV_per_atom": 35, "magnetic_order": "antiferromagnetic"}, "notes_on_the_results": {"notes": ["Among the atoms of Ir, Vzz lies along 3 different directions.", "By Löwdin's projections in the DFT code, Ir's d orbitals hold 7.96 electrons, and dxy + dx²−y² − (dxz + dyz)/2 − dz² is +0.22, with z along the axis of Vzz. These counts move charge from anions to cations, so they compare only between sites with like neighbours, and to about 0.03 electron. A positive imbalance makes Vzz more positive, but uneven p orbitals, which aren't counted, often outweigh it.", "The gradient at Ir is less sure than the known error says.", "At Mn and B, a coarser mesh of k-points may change the gradient by up to a quarter, or by 0.04 × 10²¹ V/m² where it is small.", "At B the asymmetry comes out as 0.00, and 11B's coupling and highest NQR line as 0.022 and 0.011 MHz. Only Vzz is given as a value, and it shows only that the gradient is near zero, since in a metal so small a one may be mostly the k-mesh's noise.", "The gradients are those of the magnetic state, whose order, uneven filling of the orbitals or slight distortion can give a site a gradient or an asymmetry that the structure's symmetry forbids. Where it makes a site's atoms differ, the largest is given. Vzz runs from −13.3 to −10.4 at Ir. An NQR line leaves out the hyperfine field of that order, which would split it."]}, "run_times": {"this_property": ["r²SCAN single point with electric field gradients (18 atoms, 768 k-points, spin-polarised): 2.2 min on 16 vCPUs (Intel Xeon).", "r²SCAN single point with electric field gradients on a coarser k-mesh as a check (18 atoms, 392 k-points, spin-polarised): 2.1 min on 4 vCPUs (Intel Xeon).", "r²SCAN single point (18 atoms, 392 k-points, spin-polarised): 54 s on 16 vCPUs (AMD EPYC).", "Together these used 58 vCPU-minutes."]}}